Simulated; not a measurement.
{"formula": "SrAu3Al2", "space_group": "Pnma", "property": "surface energy and work function", "of": {"face": "(1 0 0)", "termination": "Au, with Sr at 1.28 Å beneath it as cut"}, "method": {"name": "r²SCAN on a slab", "program": "dft", "known_error": "In our r²SCAN tests, work functions were 0.2 eV too low on average and up to 0.7 (37 faces of 16 crystals), and five elements' mean surface energies within 21% of measurement; compounds' are untested."}, "notes": ["The surface stress is rough: in our test on one face of a metal, it went from 0.8 to 1.9 N/m with the mesh and the thickness.", "The cut isn't flat, but goes round some atoms.", "The cut breaks 15.8 Sr–Au (3.44 to 3.79 Å), 10.5 Au–Al (2.86 Å), 10.5 Au–Au (2.80 to 3.05 Å), 10.5 Sr–Al (3.75 Å) and 5.3 Sr–Sr (4.21 Å) bonds per nm², for the two new faces together.", "The slab is bare and stoichiometric. A learned potential (PET-OMat) chose its cut and starting positions, from which r²SCAN relaxed it. A reconstruction may have been missed, and no other thickness was tried.", "The values leave out spin–orbit coupling."], "values": {"surface_energy_J_per_m2": 0.9, "work_function_eV": 3.19, "tensile_surface_stress_averaged_over_directions_N_per_m": -0.1, "outer_atoms_move_out_from_slab_middle_A": {"Au": -0.19}}, "structure": {"cell": {"a": 13.21, "b": 5.512, "c": 6.904}, "sites": [["Sr", "4c", 0.0896, 0.25, 0.1538], ["Au", "4c", 0.2838, 0.25, 0.846], ["Au", "4c", 0.3069, 0.25, 0.4417], ["Au", "4c", 0.493, 0.25, 0.9068], ["Al", "8d", 0.1515, 0.4999, 0.6412]], "relaxed_in": "r²SCAN", "starting_structure": "a calculated one from the Materials Project", "slab": {"atoms": 24, "thickness_A": 13.2, "surface_cell": {"a": 5.51, "b": 6.9, "gamma": 90.0}}}, "ground_state": {"method": "r²SCAN", "program": "dft", "energy_above_hull_meV_per_atom": 0, "magnetic_order": "none"}, "run_times": {"this_property": ["The learned potential PET-OMat, first guess at the structure, which DFT may not use (24 atoms): 9 s on 4 vCPUs (Intel Xeon).", "The learned potential PET-OMat, screening and relaxations of candidate slabs, 3 runs (at most 112 atoms): from 80 s (1 face) to 5.5 min (13 faces) on 16 vCPUs (AMD EPYC), summing to 8.3 min.", "r²SCAN relaxation in a fixed cell (24 atoms, 42 k-points, cell with vacuum, 4 steps): 89 s on 4 vCPUs (Intel Xeon 6975P-C).", "r²SCAN relaxation in a fixed cell, 4 runs (48 atoms, 21 k-points, cell with vacuum): from 77 s (7 steps) to 1.7 min (6 steps) on 16 vCPUs (AMD EPYC), summing to 5.9 min.", "r²SCAN single point, 4 runs: from 2.4 min (24 atoms, 440 k-points) to 6.3 min (48 atoms, 40 k-points, cell with vacuum) on 4 vCPUs, summing to 14 min.", "r²SCAN single point, 4 runs: from 47 s (24 atoms, 500 k-points) to 1.8 min (48 atoms, 40 k-points, cell with vacuum) on 16 vCPUs (AMD EPYC), summing to 5.5 min.", "Together these used 6.3 vCPU-hours.", "These runs were for 5 cuts of its faces together."]}}